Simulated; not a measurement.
{"material": "amorphous SiO₂/largely crystalline HfO₂ with an oxide layer of Al", "family": "dipole layers between amorphous silica and largely crystalline hafnia", "design": {"dopant": "Al", "codopant": null, "share": 50}, "added_cations_1e14_per_cm2": {"Al": 7.26}, "method": "Learned potentials made this structure. NEP89 quenched the two films, and PET-MAD relaxed them, and then, with every mass set to 25 u, melted the middle of the stack at 5000 K, held it at 3200 K for 4.5 ps, cooled it to 1400 K in 9 ps and then to 100 K, and relaxed it. r²SCAN at 500 eV (PAW, Γ point, dipole correction) then relaxed it for up to 12 steps, towards 0.12 eV/Å. Atoms tagged 0 stayed where the potentials put them, and those tagged 2 moved as one body. The undoped stacks' and crystalline oxides' values were calculated beforehand in the DFT code, with the same PAW files. A threshold shift is the vacuum step of a blank, which is the same stack with a layer of HfO₂, less this stack's.", "check_against_measurements": "This method missed its check: for six elements, differences between mean shifts were 0.32 V off, where 0.25 was allowed and predicting no change gives 0.44. That supports a large change's direction, and not its size. The other quantities are unchecked. Measured with Al alone, in other stacks: +40 mV for each 10¹⁴/cm² (Suarez-Segovia et al., IEEE Electron Device Letters), and +0.12 V for 0.56 nm of its oxide (Zheng et al., IEEE Transactions on Electron Devices, 2022).", "limits": "There is no silicon channel, gate metal or fixed charge, and the layer was put at the interface by hand. The potentials have no explicit long-range electrostatics. PET-MAD's energies favour large dipoles more than r²SCAN's do, so it probably exaggerates differences between layers. The slab's free faces can set its gap. The melt's height is fixed by an assumed volume for each oxide, which the added thickness mostly repeats.", "note": "This is one small glass. Its step scatters from glass to glass by 0.6 to 1.2 V, depending on the layer, so only the mean of many is a prediction. A state's shares are as the DFT code divides it among the atoms, and another division would give other shares.", "zero_of_the_shifts": "The blank only adds HfO₂ to HfO₂, which should shift nothing, yet its vacuum step lies 0.26 ± 0.05 V from that of the stack with no layer, for an unknown cause. So the zero of these shifts is unsure by about that much, and those from the blank were mostly more negative than the measured ones.", "threshold_shift_of_all_cells_V": {"mean": 0.183, "standard_error": 0.08, "cells": 128, "mean_from_the_stack_with_no_layer": 0.448}, "r2SCAN": {"vacuum_step_hafnia_less_silica_eV": -1.131, "slab_gap_eV": 4.238, "highest_filled_state_shares": {"Si": 0.0, "O": 0.96, "Hf": 0.04, "Al": 0.0}, "lowest_empty_state_shares": {"Si": 0.01, "O": 0.4, "Hf": 0.58, "Al": 0.02}, "threshold_shift_V": -0.342, "largest_force_left_eV_per_angstrom": 0.04, "dopants": {"Al": {"effective_coordination_number": 4.18, "oxygen_bond_angstrom": 1.798, "share_of_its_oxygens_on_Si": 0.46, "share_of_its_oxygens_on_Hf": 0.62}}, "Si_O_Si_bridges": 41, "oxygens_on_one_Si": 14, "O_O_bonds": 0}, "structure_from_the_learned_potentials": {"cell_angstrom": [10.5, 10.5, 28.0], "elements": "Si Si O O O O O Si O O Si O O O Si O O O Si O O Si Si O O O O Si O O O O Si O Si O Si O Si O O O O O Si O Si Si Si O O Si Si O O O O O O Si O O O O O Si O Si Si O Si O O O O Hf O Hf Hf Hf O O O O O O Hf Hf Hf O O O Hf Hf Hf O O O O O Hf O O O O Hf Hf O O Hf O Hf O O O Hf Hf O O O Hf Hf O O Hf O Hf Hf O Hf O Hf O O O O O O O O O O O O O Al O O O Al O O O O O Al O Al Al Al O Al Al O", "tags": "00011101010000001100100100011011000111101101111110000000010110110001011022212212211211211212211211212222111122221212121212111122212211111111222211111111111111111111", "positions_angstrom": [[7.484, 8.54, 5.989], [7.099, 0.85, 5.978], [1.597, 6.34, 5.647], [5.558, 0.421, 12.02], [4.949, 5.403, 11.676], [7.906, 8.44, 10.722], [4.735, 9.194, 8.656], [2.324, 8.578, 11.624], [6.748, 2.186, 5.112], [8.38, 0.279, 11.515], [2.865, 2.581, 6.114], [6.34, 3.605, 7.222], [8.898, 7.745, 6.036], [1.711, 3.65, 5.678], [1.023, 4.974, 6.289], [5.766, 0.5, 6.878], [3.862, 5.23, 14.091], [9.286, 6.545, 12.426], [5.43, 6.338, 5.753], [4.28, 2.982, 5.474], [5.519, 2.926, 11.353], [6.027, 9.98, 8.128], [9.657, 0.68, 7.808], [9.759, 2.714, 11.221], [5.428, 6.012, 7.368], [2.886, 7.628, 7.604], [1.308, 4.886, 7.891], [0.06, 3.863, 15.145], [0.801, 6.288, 10.36], [9.919, 5.189, 6.097], [6.8, 0.077, 9.417], [1.365, 5.68, 12.748], [6.574, 5.019, 8.005], [10.076, 2.051, 8.602], [5.82, 3.424, 5.681], [1.564, 2.907, 9.958], [4.602, 1.579, 11.474], [1.53, 3.666, 14.585], [2.668, 6.309, 13.501], [6.456, 7.503, 5.323], [3.831, 1.466, 10.018], [9.859, 4.496, 9.399], [7.07, 8.876, 7.538], [3.225, 7.514, 12.531], [5.19, 4.315, 10.549], [6.422, 4.774, 9.583], [0.345, 6.611, 11.878], [2.09, 0.915, 12.971], [8.126, 9.939, 10.135], [3.097, 2.569, 7.714], [2.08, 8.963, 5.518], [1.762, 10.338, 6.348], [2.645, 7.499, 5.999], [8.332, 1.097, 6.998], [2.472, 10.2, 7.792], [7.482, 9.965, 5.178], [10.321, 6.966, 8.048], [2.633, 8.622, 10.044], [4.007, 6.961, 5.31], [0.354, 5.693, 8.946], [2.494, 10.058, 12.211], [2.395, 1.121, 5.594], [9.332, 10.108, 9.02], [3.872, 4.084, 9.646], [0.201, 0.15, 6.678], [9.241, 6.435, 6.926], [7.943, 5.784, 7.618], [10.435, 3.025, 9.817], [3.154, 8.936, 8.526], [0.782, 8.175, 11.992], [3.04, 2.733, 9.308], [5.884, 4.93, 5.025], [5.715, 4.284, 20.958], [5.718, 7.785, 20.952], [8.243, 0.791, 21.152], [6.361, 7.948, 18.629], [8.24, 7.789, 21.149], [4.459, 0.784, 22.536], [8.048, 0.798, 18.227], [9.709, 4.287, 22.547], [2.989, 7.782, 21.142], [2.13, 6.79, 14.92], [9.236, 4.902, 18.558], [0.468, 0.798, 20.954], [0.259, 9.051, 15.054], [8.684, 6.564, 15.22], [4.46, 4.283, 22.541], [7.753, 2.86, 15.217], [8.482, 8.562, 15.663], [5.749, 2.537, 22.915], [2.303, 0.781, 14.576], [0.464, 4.285, 20.964], [9.709, 7.788, 22.536], [7.096, 4.187, 18.547], [0.638, 4.369, 18.59], [3.309, 2.53, 22.97], [7.81, 9.095, 13.651], [1.384, 0.536, 17.04], [0.5, 9.539, 22.898], [8.986, 10.438, 16.343], [1.877, 9.535, 21.431], [0.467, 7.784, 20.954], [2.993, 0.788, 21.145], [3.31, 9.533, 22.956], [5.158, 3.892, 18.19], [0.597, 0.81, 18.884], [3.668, 2.778, 17.912], [7.125, 1.822, 16.742], [8.559, 6.043, 22.969], [9.712, 0.789, 22.539], [5.72, 0.795, 20.956], [1.873, 2.535, 21.444], [5.822, 0.427, 14.612], [5.748, 9.536, 22.903], [7.706, 4.48, 16.619], [7.125, 6.037, 21.441], [0.247, 0.536, 15.427], [8.24, 4.288, 21.161], [9.348, 4.232, 14.125], [3.31, 6.038, 22.967], [3.169, 9.368, 17.866], [7.128, 9.539, 21.439], [9.684, 2.023, 18.399], [3.289, 9.268, 15.824], [4.155, 0.663, 15.482], [1.878, 2.59, 19.192], [4.458, 7.782, 22.531], [1.872, 6.032, 21.443], [8.562, 9.538, 22.967], [0.24, 7.982, 18.814], [0.499, 6.04, 22.915], [7.125, 2.539, 21.446], [1.794, 9.549, 19.351], [9.363, 7.416, 17.47], [6.882, 8.328, 16.741], [3.29, 1.917, 12.497], [4.108, 0.715, 17.563], [1.262, 6.097, 19.214], [9.744, 9.815, 18.84], [7.072, 9.707, 19.218], [8.561, 2.537, 22.975], [5.748, 6.036, 22.908], [0.501, 2.534, 22.918], [2.989, 4.284, 21.158], [8.113, 1.559, 13.627], [5.575, 5.345, 13.264], [3.999, 2.707, 15.815], [6.878, 6.59, 13.102], [0.05, 4.841, 16.453], [6.91, 0.208, 13.191], [4.453, 8.084, 18.4], [2.44, 4.188, 17.162], [9.873, 2.425, 15.607], [1.601, 8.097, 17.342], [0.432, 1.068, 13.103], [2.978, 4.115, 15.418], [7.262, 2.375, 19.335], [8.24, 5.586, 13.81], [1.753, 8.29, 15.609], [9.031, 5.732, 16.858], [6.78, 4.306, 14.05], [9.352, 1.488, 12.315], [7.898, 7.833, 12.336], [6.933, 6.105, 19.221]]}, "structure_after_r2SCAN": {"cell_angstrom": [10.5, 10.5, 28.0], "elements": "Si Si O O O O O Si O O Si O O O Si O O O Si O O Si Si O O O O Si O O O O Si O Si O Si O Si O O O O O Si O Si Si Si O O Si Si O O O O O O Si O O O O O Si O Si Si O Si O O O O Hf O Hf Hf Hf O O O O O O Hf Hf Hf O O O Hf Hf Hf O O O O O Hf O O O O Hf Hf O O Hf O Hf O O O Hf Hf O O O Hf Hf O O Hf O Hf Hf O Hf O Hf O O O O O O O O O O O O O Al O O O Al O O O O O Al O Al Al Al O Al Al O", "tags": "00011101010000001100100100011011000111101101111110000000010110110001011022212212211211211212211211212222111122221212121212111122212211111111222211111111111111111111", "positions_angstrom": [[7.484, 8.54, 5.989], [7.099, 0.85, 5.978], [1.597, 6.34, 5.647], [5.668, 0.517, 12.029], [5.076, 5.481, 11.684], [7.925, 8.602, 10.77], [4.735, 9.194, 8.656], [2.379, 8.774, 11.591], [6.748, 2.186, 5.112], [8.427, 0.48, 11.489], [2.865, 2.581, 6.114], [6.34, 3.605, 7.222], [8.898, 7.745, 6.036], [1.711, 3.65, 5.678], [1.023, 4.974, 6.289], [5.766, 0.5, 6.878], [4.016, 5.546, 14.06], [9.379, 6.765, 12.436], [5.43, 6.338, 5.753], [4.28, 2.982, 5.474], [5.682, 2.992, 11.298], [6.027, 9.98, 8.128], [9.657, 0.68, 7.808], [9.857, 2.838, 11.194], [5.428, 6.012, 7.368], [2.886, 7.628, 7.604], [1.308, 4.886, 7.891], [0.29, 4.185, 15.082], [0.814, 6.326, 10.37], [9.919, 5.189, 6.097], [6.798, 0.137, 9.394], [1.489, 5.94, 12.782], [6.574, 5.019, 8.005], [10.076, 2.051, 8.602], [5.82, 3.424, 5.681], [1.621, 2.92, 9.92], [4.745, 1.669, 11.415], [1.76, 3.897, 14.54], [2.803, 6.601, 13.488], [6.456, 7.503, 5.323], [3.954, 1.518, 9.973], [9.877, 4.522, 9.359], [7.07, 8.876, 7.538], [3.342, 7.773, 12.483], [5.269, 4.383, 10.56], [6.477, 4.83, 9.579], [0.425, 6.781, 11.87], [2.237, 1.141, 12.881], [8.133, 10.07, 10.147], [3.097, 2.569, 7.714], [2.08, 8.963, 5.518], [1.762, 10.338, 6.348], [2.645, 7.499, 5.999], [8.332, 1.097, 6.998], [2.472, 10.2, 7.792], [7.482, 9.965, 5.178], [10.321, 6.966, 8.048], [2.623, 8.674, 10.019], [4.007, 6.961, 5.31], [0.374, 5.719, 8.952], [2.55, 10.283, 12.081], [2.395, 1.121, 5.594], [9.338, 10.134, 9.029], [3.93, 4.127, 9.68], [0.201, 0.15, 6.678], [9.241, 6.435, 6.926], [7.943, 5.784, 7.618], [10.493, 3.065, 9.766], [3.154, 8.936, 8.526], [0.846, 8.352, 11.936], [3.113, 2.771, 9.301], [5.884, 4.93, 5.025], [6.293, 4.794, 20.903], [6.295, 8.295, 20.896], [8.82, 1.301, 21.097], [6.789, 8.421, 18.646], [8.817, 8.299, 21.094], [5.036, 1.294, 22.48], [8.524, 1.248, 18.215], [10.286, 4.797, 22.492], [3.566, 8.291, 21.087], [2.325, 7.142, 14.9], [9.67, 5.342, 18.502], [1.046, 1.307, 20.899], [0.578, 9.429, 15.023], [8.932, 6.917, 15.2], [5.038, 4.792, 22.486], [8.001, 3.146, 15.195], [8.829, 8.927, 15.65], [6.326, 3.046, 22.86], [2.546, 1.026, 14.464], [1.042, 4.795, 20.909], [10.286, 8.298, 22.481], [7.477, 4.66, 18.53], [1.07, 4.824, 18.537], [3.887, 3.04, 22.915], [8.017, 9.371, 13.657], [1.798, 0.993, 16.948], [1.078, 10.049, 22.843], [9.341, 10.797, 16.355], [2.454, 10.045, 21.376], [1.044, 8.293, 20.898], [3.57, 1.298, 21.09], [3.887, 10.042, 22.901], [5.554, 4.264, 18.136], [1.095, 1.278, 18.832], [4.063, 3.174, 17.8], [7.466, 2.14, 16.754], [9.136, 6.552, 22.914], [10.29, 1.298, 22.484], [6.297, 1.305, 20.901], [2.45, 3.045, 21.389], [6.092, 0.83, 14.578], [6.326, 10.046, 22.848], [8.071, 4.834, 16.598], [7.702, 6.547, 21.386], [0.566, 0.915, 15.412], [8.818, 4.798, 21.106], [9.545, 4.553, 14.098], [3.888, 6.547, 22.912], [3.602, 9.755, 17.78], [7.705, 10.049, 21.384], [10.183, 2.48, 18.326], [3.652, 9.606, 15.73], [4.402, 1.034, 15.379], [2.38, 3.045, 19.142], [5.035, 8.292, 22.476], [2.45, 6.542, 21.388], [9.139, 10.048, 22.912], [0.657, 8.427, 18.769], [1.077, 6.549, 22.86], [7.702, 3.048, 21.391], [2.311, 10.035, 19.293], [9.785, 7.824, 17.406], [7.255, 8.742, 16.744], [3.44, 2.119, 12.39], [4.478, 1.109, 17.451], [1.703, 6.566, 19.126], [10.241, 10.285, 18.828], [7.575, 10.17, 19.19], [9.138, 3.047, 22.92], [6.326, 6.546, 22.852], [1.078, 3.044, 22.863], [3.567, 4.794, 21.103], [8.318, 1.804, 13.612], [5.731, 5.585, 13.256], [4.272, 3.074, 15.697], [6.975, 6.862, 13.157], [0.383, 5.202, 16.348], [7.102, 0.461, 13.146], [4.884, 8.511, 18.392], [2.799, 4.597, 17.085], [10.106, 2.754, 15.56], [1.976, 8.561, 17.295], [0.598, 1.309, 13.072], [3.197, 4.438, 15.342], [7.802, 2.881, 19.294], [8.381, 5.878, 13.865], [2.082, 8.684, 15.559], [9.405, 6.121, 16.816], [6.951, 4.581, 14.076], [9.496, 1.637, 12.301], [8.012, 8.07, 12.394], [7.425, 6.596, 19.174]]}, "run_times": ["melt and quench of 2 cells with the learned potential PET-MAD, 64 runs (164 atoms): 2,243 to 5,578 s each on 4 vCPUs (AMD EPYC, Intel Xeon).", "r²SCAN relaxation, 128 runs (164 atoms): 92 to 671 s each on 16 vCPUs (AMD EPYC, Intel Xeon).", "HSE06 single point, 4 runs (164 atoms): 344 to 856 s each on 16 vCPUs (AMD EPYC, Intel Xeon)."]}